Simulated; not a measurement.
{"reaction": "NiCl2(PMe3)2 → NiCl(PMe3)2 + Cl", "what": "Loss of Cl from dichlorobis(trimethylphosphine)nickel as a radical, in the gas", "ligands": {"PMe3": "trimethylphosphine"}, "about": "Each species is calculated as one uncharged molecule in vacuum, in its lowest form found, whatever its form in a real solid, liquid or vapour. Molecules are chosen to fill series, and some have never been made.", "series": ["Loss of Cl from MCl2(PMe3)2 as a radical, in the gas"], "method": {"program": "The DFT code, in Gaussian basis sets, with all electrons and scalar relativity (X2C).", "structures": "Shapes, conformers and spins were searched with the learned potential OrbMol-v2. The lowest few of each spin were then relaxed in PBE0-D3(BJ), which also gave the harmonic vibrations. That used x2c-TZVPPall on C and H, and the energies' basis on other atoms.", "energies": "Single points on those structures, each with a search for lower electronic states, in x2c-TZVPPall (quadruple zeta from K on) with added diffuse functions, and with no counterpoise correction. Open shells are unrestricted, and so is a singlet where that lowers it. Each species has the spin that is lowest in ωB97M-V, which is the main method. ωB97M(2) is a double hybrid. Its second-order term can fail badly for a partly filled d shell, above all in the first row.", "CCSD(T)": "On restricted Hartree–Fock orbitals, in x2c-TZVPPall, plus MP2's change on going to x2c-QZVPPall with added diffuse functions. Hf to Hg instead have cc-pwCVTZ-PP and cc-pwCVQZ-PP, with core potentials. The valence is correlated, with any shells just under it, and the rest is frozen. It isn't extrapolated to a complete basis.", "thermal_terms": "An ideal gas at 1 bar, of rigid rotors with PBE0-D3(BJ)'s unscaled harmonic vibrations. The entropy of modes under about 100 cm⁻¹ is damped by Grimme's formula. Only one conformer counts, so entropies and free energies of floppy molecules are rough. All the methods share these terms, and the spin–orbit shift.", "charges_and_bond_orders": "Intrinsic charges and spin populations come from the DFT code's own form of intrinsic atomic orbitals, and bond orders are Wiberg–Mayer indices in similar orbitals.", "spin_orbit_coupling": "Only degenerate radicals' first-order lowering is counted, from their PBE0 orbitals, or for a free atom from the DFT code's built-in PBE atom."}, "check_against_measurements": "On 30 measured transition metals' bond enthalpies (nearly all to F, Cl or methyl, and none of them to Zr or Hf), ωB97M-V is off by a mean of 18 kJ/mol (4.8%), and passes the marks that were set beforehand. Its changes between like molecules are 23% off, and 47 of the 49 clear ones have the right sign. The other methods' mean errors are PBE0-D3(BJ) 3.7%, r²SCAN-D4 6.2%, ωB97M(2) 5.3%, CCSD(T) 3.8% on 25. CCSD(T)'s leaves out 1 case with a free Cu atom or opposed spins, withheld by a rule made after this check showed that such values can be far off.", "check_of_the_search": "Of 139 random reactions that were searched again, with 2.5 times the effort and other random starts, 0 of 263 species and 2 of 32 saddles came out over 4 kJ/mol lower. The largest fall in a barrier was 41 kJ/mol (13%). The reaction enthalpies moved by a mean of 0.1 kJ/mol (0.04%). That leaves out 1 whose repeat hadn't ended.", "doubts": ["Some of these results are doubtful; see the notes after them."], "products_less_reactants": {"enthalpy_at_298_K_kJ_per_mol": {"ωB97M-V": 329.4, "PBE0-D3(BJ)": 324.7, "r²SCAN-D4": 342.1, "ωB97M(2)": 352.5, "CCSD(T)": 338.9}, "agreement": "The 5 values agree on its sign. They span 28 kJ/mol, or 8% of ωB97M-V's.", "its_parts_kJ_per_mol": {"ωB97M-V electronic energy": 337.6, "spin–orbit shift": -3.7, "PBE0-D3(BJ) zero-point energy": -8.5, "heating to 298 K": 4.0}, "PBE0-D3(BJ)_entropy_at_298_K_J_per_mol_K": 167, "ωB97M-V_Gibbs_energy_at_1_bar_kJ_per_mol": {"298 K": 280, "500 K": 247, "700 K": 216}, "D3(BJ)_dispersion's_part_of_PBE0's_value_kJ_per_mol": 13.5}, "the_broken_bond_in_PBE0-D3(BJ)": {"ligand": "Cl", "distances_Å": {"Ni–Cl": 2.158}, "bond_order": 0.46, "relaxed_force_constant_N_per_m": 171, "ligand's_intrinsic_charge_e": -0.6, "ligand's_Bader_charge_e": -0.61, "electronic_energy_to_part_the_unrelaxed_fragments_kJ_per_mol": 373, "their_relaxation_afterwards_kJ_per_mol": {"the rest": -40, "the ligand": 0}}, "repeat_with_ωB97M-V's_structures": {"reaction": {"enthalpy_at_298_K_kJ_per_mol": {"ωB97M-V": 328.9, "PBE0-D3(BJ)": 324.7, "r²SCAN-D4": 343.9, "ωB97M(2)": 354.1}, "change_from_the_first_kJ_per_mol": {"ωB97M-V electronic energy": -0.2, "zero-point energy": -0.6}}}, "ceilings_on_the_rate": {"method": "A rough ceiling, as no path was searched: the equilibrium constant, times the rate at which the two products would rejoin if every collision of hard spheres 5 Å across did so, and at most kT/h. A barrier to rejoining, a change of spin or the need to line up makes the real rate lower, perhaps by powers of ten. It's the forward rate alone, in the high-pressure limit, so a small molecule at a reactor's pressure can be far slower, and a surface far faster. The rates aren't checked against measurements, and an error of 10 kJ/mol changes one 8-fold at 300 °C. The methods share their entropies, whose error can be tenfold too, and isn't in the spread.", "200 °C": {"log10_of_the_rate_per_s": {"ωB97M-V": -18.0, "PBE0-D3(BJ)": -17.4, "r²SCAN-D4": -19.4, "ωB97M(2)": -20.5, "CCSD(T)": -19.0}, "spread_across_methods_in_powers_of_ten": 3.1, "in_ωB97M-V": {"set_by": "the products' parting", "ΔH_kJ_per_mol": 330, "log10_of_the_prefactor_of_exp(−ΔH/RT)_per_s": 18.4}}, "300 °C": {"log10_of_the_rate_per_s": {"ωB97M-V": -11.7, "PBE0-D3(BJ)": -11.3, "r²SCAN-D4": -12.9, "ωB97M(2)": -13.8, "CCSD(T)": -12.6}, "spread_across_methods_in_powers_of_ten": 2.5, "in_ωB97M-V": {"set_by": "the products' parting", "ΔH_kJ_per_mol": 330, "log10_of_the_prefactor_of_exp(−ΔH/RT)_per_s": 18.3}}, "400 °C": {"log10_of_the_rate_per_s": {"ωB97M-V": -7.3, "PBE0-D3(BJ)": -7.0, "r²SCAN-D4": -8.3, "ωB97M(2)": -9.1, "CCSD(T)": -8.1}, "spread_across_methods_in_powers_of_ten": 2.2, "in_ωB97M-V": {"set_by": "the products' parting", "ΔH_kJ_per_mol": 330, "log10_of_the_prefactor_of_exp(−ΔH/RT)_per_s": 18.3}}}, "species": [{"species": "NiCl2(PMe3)2", "name": "dichlorobis(trimethylphosphine)nickel", "formula": "C6H18Cl2NiP2", "spin": "singlet", "spins_tried": ["singlet", "triplet"], "electronic_energies_of_other_low_spins_over_this_one_kJ_per_mol": {"triplet": {"ωB97M-V": 12.0, "PBE0-D3(BJ)": 4.9, "r²SCAN-D4": 17.6, "ωB97M(2)": 88.7}}, "starts_relaxed": {"by the learned potential": 66, "by DFT, until clearly higher": 6}, "in_PBE0-D3(BJ)": {"bonds_to_the_centre": [{"ligand": "Cl", "count": 2, "distances_Å": {"Ni–Cl": 2.158}, "bond_order": 0.46, "relaxed_force_constant_N_per_m": 171, "ligand's_intrinsic_charge_e": -0.6}, {"ligand": "PMe3", "count": 2, "distances_Å": {"Ni–P": 2.21}, "bond_order": 0.48, "relaxed_force_constant_N_per_m": 137, "ligand's_intrinsic_charge_e": 0.31}], "angles_degrees": {"Cl–Ni–Cl": [179], "Cl–Ni–P": [87, 93], "P–Ni–P": [180]}, "centre's_charge_e": {"intrinsic": 0.58, "Bader": 0.57}, "dipole_moment_D": 0.01, "highest_filled_level_eV": -6.33, "orbital_gap_eV": 5.07, "zero_point_energy_kJ_per_mol": 611.5, "entropy_at_298_K_J_per_mol_K": 575, "strongest_harmonic_infrared_bands_[cm⁻¹,km/mol]": [[754, 42], [856, 31], [966, 453], [1305, 76], [3057, 69]], "atoms_Å": "Ni 0.000 0.000 0.000; Cl 0.351 -0.007 -2.129; Cl -0.311 0.010 2.135; C -1.217 -3.020 0.881; P 0.224 -2.194 0.148; C 1.608 -2.687 1.215; C 0.513 -3.141 -1.373; H -1.034 -4.090 0.995; H -1.423 -2.568 1.850; H -2.083 -2.871 0.235; H 1.476 -2.225 2.192; H 1.653 -3.773 1.316; H 2.540 -2.327 0.780; H -0.314 -2.979 -2.063; H 1.420 -2.782 -1.856; H 0.606 -4.205 -1.145; C 1.312 2.996 -0.738; P -0.207 2.196 -0.144; C -1.481 2.737 -1.320; C -0.611 3.130 1.358; H 1.166 4.072 -0.853; H 2.113 2.816 -0.021; H 1.589 2.550 -1.692; H -1.273 2.290 -2.290; H -2.456 2.390 -0.977; H -1.494 3.826 -1.401; H -0.678 4.197 1.136; H -1.559 2.774 1.761; H 0.154 2.952 2.113"}}, {"species": "NiCl(PMe3)2", "name": "chlorobis(trimethylphosphine)nickel", "formula": "C6H18ClNiP2", "spin": "doublet", "⟨S²⟩_in_ωB97M-V": 0.758, "starts_relaxed": {"by the learned potential": 32, "by DFT, until clearly higher": 4}, "in_PBE0-D3(BJ)": {"bonds_to_the_centre": [{"ligand": "Cl", "count": 1, "distances_Å": {"Ni–Cl": 2.144}, "bond_order": 0.43, "relaxed_force_constant_N_per_m": 159, "ligand's_intrinsic_charge_e": -0.71}, {"ligand": "PMe3", "count": 1, "distances_Å": {"Ni–P": 2.179}, "bond_order": 0.5, "relaxed_force_constant_N_per_m": 133, "ligand's_intrinsic_charge_e": 0.13}, {"ligand": "PMe3", "count": 1, "distances_Å": {"Ni–P": 2.217}, "bond_order": 0.44, "relaxed_force_constant_N_per_m": 108, "ligand's_intrinsic_charge_e": 0.13}], "angles_degrees": {"Cl–Ni–P": [107, 144], "P–Ni–P": [109]}, "centre's_charge_e": {"intrinsic": 0.45, "Bader": 0.39}, "centre's_intrinsic_spin_population": 0.85, "dipole_moment_D": 7.41, "highest_filled_level_eV": -5.45, "orbital_gap_eV": 4.92, "zero_point_energy_kJ_per_mol": 603.0, "entropy_at_298_K_J_per_mol_K": 576, "strongest_harmonic_infrared_bands_[cm⁻¹,km/mol]": [[958, 284], [979, 51], [1306, 54], [3047, 87], [3137, 70]], "atoms_Å": "Ni 0.000 0.000 0.000; Cl -1.700 1.249 -0.382; C 1.453 -3.075 0.340; P 0.741 -1.643 1.224; C 2.094 -1.211 2.374; C -0.449 -2.457 2.344; H 1.796 -3.845 1.035; H 2.294 -2.742 -0.269; H 0.700 -3.500 -0.324; H 2.420 -2.077 2.954; H 2.940 -0.820 1.809; H 1.751 -0.430 3.054; H -0.871 -1.711 3.019; H -1.267 -2.874 1.756; H 0.019 -3.252 2.929; C 3.272 -0.056 -1.526; P 1.638 0.735 -1.300; C 1.071 0.929 -3.020; C 2.100 2.441 -0.851; H 3.906 0.519 -2.205; H 3.139 -1.058 -1.936; H 3.778 -0.144 -0.564; H 1.801 1.464 -3.632; H 0.884 -0.053 -3.455; H 0.126 1.474 -3.002; H 2.577 2.446 0.130; H 2.778 2.883 -1.584; H 1.187 3.033 -0.787"}}, {"species": "Cl", "name": "chlorine atom", "formula": "Cl", "smiles": "[Cl]", "spin": "doublet", "⟨S²⟩_in_ωB97M-V": 0.752}], "notes_on_the_results": {"doubts": ["In ωB97M-V the triplet of NiCl2(PMe3)2 is only 12 kJ/mol higher, which is too little to be sure of its spin."]}, "run_times": ["search over shapes, conformers and spins, with the learned potential OrbMol-v2, 2 runs (28 to 29 atoms): 146 to 202 s each on 4 vCPUs (AMD EPYC, Intel Xeon).", "PBE0-D3(BJ) relaxations and vibrations, in the DFT code, 2 runs (28 to 29 atoms): 1,798 to 2,007 s each on 16 vCPUs (AMD EPYC).", "single points in four functionals, with PBE0's charges and bond orders, in the DFT code, 5 runs (28 to 29 atoms): 387 to 1,287 s each on 16 vCPUs (AMD EPYC, Intel Xeon).", "PBE0-D3(BJ) relaxations and vibrations, in the DFT code (1 atoms): 5 s on 4 vCPUs (Intel Xeon).", "single points in four functionals, with PBE0's charges and bond orders, in the DFT code (1 atoms): 7 s on 4 vCPUs (Intel Xeon).", "CCSD(T) in a triple-zeta basis, and MP2 in a quadruple-zeta one, in the DFT code, 2 runs (28 to 29 atoms): 87 to 195 s each on one H200.", "CCSD(T) in a triple-zeta basis, and MP2 in a quadruple-zeta one, in the DFT code (1 atoms): 4 s on 4 vCPUs (AMD EPYC).", "PBE0-D3(BJ) single points of the two unrelaxed fragments, in the DFT code (28 atoms): 43 s on 8 vCPUs (AMD EPYC).", "ωB97M-V relaxation and vibrations, in the DFT code (29 atoms): 706 s on 32 vCPUs (Intel Xeon).", "ωB97M-V relaxation and vibrations, in the DFT code (28 atoms): 842 s on 16 vCPUs (AMD EPYC)."]}